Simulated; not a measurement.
{"material": "a (001) superlattice of rock-salt SrO and BaO, with 2 and 1 planes of cations in turn, stress-free", "wanted": "its permittivity, soft modes and gap, as a capacitor's dielectric", "series": ["a (001) superlattice of rock-salt SrO and BaO, stress-free: the number of planes of each changes", "a (hkl) superlattice of rock-salt SrO and BaO, with 2 and 1 planes of cations in turn, stress-free: the layers' plane changes"], "method": "Plane-wave PAW DFT in VASP 6.6.1 (a patched build, r10), at 0 K and without spin, in a neutral periodic cell, Sr₈Ba₄O₁₂. It has a cutoff of 600 eV, mostly the GW potentials, a correction for Pulay stress, and 9 k-points, moved a quarter of a step off Γ. The learned potential PET-MAD searched for distortions from 34 shaken starts, and PBEsol relaxed its lowest minimum. Each functional relaxed the atoms and the lattice itself, and went on downhill wherever a vibration at Γ was unstable, alone or with a strain, whose stiffness was taken from the learned potential. So only distortions with this cell's period were tried. Force constants are by central differences: along all 69 directions in PBEsol, and along the soft and polar ones (24 in r²SCAN+rVV10 and 24 in the LDA) in the others, with PBEsol's between the rest. Optical permittivities and Born charges are by perturbation theory, which VASP doesn't have for meta-GGAs. So each permittivity that is labelled r²SCAN+rVV10 has that functional's structure and forces, but PBEsol's optical part and Born charges on that structure. For fields of 1 MV/cm, the atoms are relaxed at fixed strain under the field's forces on their zero-field Born charges, with the symmetry that the field leaves. Gaps are on a finer mesh through Γ. A hybrid's is for the r²SCAN+rVV10 structure, as PBEsol's gap there plus the hybrid's change from it on a coarse mesh. The dielectric-dependent hybrid is PBE0 with its share of exact exchange set to 1 over PBEsol's mean optical permittivity there.", "definitions": "Permittivities are relative and at fixed strain, for one domain with classical ions at 0 K, and have no part from moving walls, hopping defects or carriers. a, b and c are the conventional axes of the ideal rock-salt structure, as this cell deforms them. Where it shears them, values along a, b and c are along the three perpendicular directions that lie nearest to them. A mean is a third of the trace. A numerical range is for every force constant being 0.1 eV/Å² stiffer or softer, and a permittivity is given as over a value where a direction that carries a dipole is too flat to resolve. The permittivity between two fields is the change in electric displacement over the change in field, each applied to the relaxed cell. An axis's soft mode is the lowest transverse vibration that gives at least a tenth of the ions' permittivity along it, or else the one that gives most. Where several give about a tenth, a slight change in the forces can change which that is. A negative frequency is an imaginary one. A polar distortion is one that allows a polarisation which the ions on their ideal sites wouldn't, and may be only a dopant's off-centring. Shifts are from the nearest ideal sites, less the anions' mean shift. Their polarisation has no part from the electrons, and includes that of the atoms that move around a dopant or vacancy, which isn't ferroelectricity. Space groups hold within 0.012 Å, and coordinations are Hoppe's effective ones. A cell's framework is the bonds of the cations on Sr's sites, up to 1.3 times each one's mean length. The cell counts as its phase while it keeps most of the ideal framework's bonds, gains few others, and keeps roughly its shape, so it may be tilted, distorted, or rebuilt around a dopant.", "known_errors": ["Against measurements, where the first method is judged by marks that were set beforehand. In these checks alone, a cell with any polar distortion counts as having a 1/ε of 0, since none of the measured crystals is ferroelectric.", "1/ε of rock-salt oxides at room temperature, in r²SCAN+rVV10, PBEsol and the LDA: 4 values are off by a mean 20%, 32% and 29%, or with signs −18%, −32% and −27% (mark 20%). That passes.", "1/ε between undoped oxides or their axes, in r²SCAN+rVV10, PBEsol and the LDA: 20 changes are off by 23%, 24% and 26% of their mean size (mark 50%); the sign is right in 20, 20 and 20 of 20 (mark 80%). That passes. Scored again afterwards, with each polar cell's own permittivity: 20 changes are off by 24%, 26% and 26% of their mean size; the sign is right in 20, 19 and 20 of 20.", "The permittivity in a field has no check against measurements for such oxides.", "Undoped oxides' soft modes at room temperature, in r²SCAN+rVV10, PBEsol and the LDA: 11 values are off by a mean 17%, 27% and 15%, or with signs −14%, −27% and −9% (mark 15%). That misses.", "Undoped oxides' lattice constants at room temperature, in r²SCAN+rVV10, PBEsol and the LDA: 12 values are off by a mean 0.2%, 0.3% and 1.2%, or with signs −0.2%, −0.3% and −1.2% (mark 0.5%). That passes.", "Undoped oxides' optical permittivity, which for the first method is PBEsol's on its structure, in r²SCAN+rVV10, PBEsol and the LDA: 7 values are off by a mean 15%, 16% and 15%, or with signs 15%, 16% and 15% (mark 10%). That misses.", "Undoped oxides' gaps, mostly optical ones, in HSE06, the dielectric-dependent hybrid, r²SCAN+rVV10, PBEsol and the LDA: 18 values are off by a mean 8%, 6%, 29%, 42% and 40%, or with signs −2.6%, 3.0%, −29%, −42% and −40% (mark 10%); 11 changes are off by 38%, 20%, 38%, 48% and 43% of their mean size (mark 50%); the sign is right in 10, 11, 10, 9 and 10 of 11 (mark 80%). That passes.", "No superlattice has a check against measurements.", "A finer k-mesh moved a soft mode's force constant by up to 0.1 eV/Å² in rutile, anatase and SrTiO₃, which is about 3% of a permittivity of 100, and 30% of one of 1,000. Equivalent axes can differ by as much. Four cases were repeated whole on finer meshes, which moved their gaps by under 1%.", "In the first 63 repeats in Quantum ESPRESSO, with other potentials, PBEsol's 1/ε differed by a median 3%. Soft crystals differed more: KTaO₃'s permittivity was about 330 here and 2,500 there, and BaO's 109 and 75.", "The learned potential slightly favours polar forms. Of the first 135 cells that were searched again from another seed, two ended lower, by 1 and 4 meV per formula unit. "], "static_permittivity_normal_to_the_layers": {"r²SCAN+rVV10": 35.9, "PBEsol": 61.6, "LDA": 76.1}, "static_permittivity_along_a_b_c": {"r²SCAN+rVV10": [26.2, 26.2, 35.9], "PBEsol": [33.3, 33.3, 61.6], "LDA": [30.9, 30.9, 76.1]}, "mean_static_permittivity": {"r²SCAN+rVV10": 29.5, "PBEsol": 42.8, "LDA": 46.0}, "optical_permittivity_along_a_b_c": {"PBEsol on the r²SCAN+rVV10 structure": [4.02, 4.02, 4.01], "PBEsol": [4.02, 4.02, 4.01], "LDA": [4.03, 4.03, 4.02]}, "normal to the layers": {"static_permittivity's_numerical_range": {"r²SCAN+rVV10": [33.7, 38.6], "PBEsol": [54.5, 71.4], "LDA": [65.0, 92.7]}, "permittivity_between_fields_of_±1_MV_per_cm": {"r²SCAN+rVV10": 35.1, "PBEsol": 53.8, "LDA": 60.0}, "polarisation_gained_in_each_field_uC_per_cm2": {"r²SCAN+rVV10": [3.02, 3.02], "PBEsol": [4.68, 4.68], "LDA": [5.22, 5.22]}, "energy_stored_in_each_field_J_per_cm3": {"r²SCAN+rVV10": [1.48, 1.48], "PBEsol": [2.17, 2.17], "LDA": [2.31, 2.31]}}, "soft_mode_along_a_b_c_per_cm": {"r²SCAN+rVV10": [155, 155, 117], "PBEsol": [136, 136, 87], "LDA": [145, 145, 78]}, "its_share_of_the_ions'_permittivity": {"r²SCAN+rVV10": [0.83, 0.83, 0.85], "PBEsol": [0.85, 0.85, 0.93], "LDA": [0.84, 0.84, 0.96]}, "the_cell's_lowest_and_highest_optical_vibration_per_cm": {"PBEsol": [51, 457]}, "gap_eV": {"r²SCAN+rVV10": 2.61, "PBEsol": 2.1, "LDA": 1.91, "HSE06": 3.67, "dielectric-dependent hybrid": 4.38}, "dielectric-dependent_hybrid's_share_of_exact_exchange": 0.249, "space_group": {"r²SCAN+rVV10": "I4/mmm", "PBEsol": "I4/mmm", "LDA": "I4/mmm"}, "a_b_c_A": {"r²SCAN+rVV10": [5.289, 5.289, 5.275], "PBEsol": [5.268, 5.268, 5.255], "LDA": [5.213, 5.213, 5.2]}, "angles_deg": {"r²SCAN+rVV10": [90.0, 90.0, 90.0], "PBEsol": [90.0, 90.0, 90.0], "LDA": [90.0, 90.0, 90.0]}, "volume_per_formula_unit_A3": {"r²SCAN+rVV10": 36.89, "PBEsol": 36.45, "LDA": 35.32}, "mean_polar_shift_of_Sr_along_a_b_c_A": {"r²SCAN+rVV10": [0.0, 0.0, 0.0], "PBEsol": [0.0, 0.0, 0.0], "LDA": [0.0, 0.0, 0.0]}, "what_explains_them_in_r²SCAN+rVV10": {"by_element": {"Sr": {"mean_bond_A": 2.618, "shortest_bond_A": 2.494, "coordination": 5.9, "largest_shift_A": 0.05, "mean_PBEsol_born_charge_along_a_b_c_e": [2.42, 2.42, 2.5]}, "Ba": {"mean_bond_A": 2.671, "shortest_bond_A": 2.645, "coordination": 6.0, "largest_shift_A": 0.0, "mean_PBEsol_born_charge_along_a_b_c_e": [2.86, 2.86, 2.61]}, "O": {"largest_shift_A": 0.1, "mean_PBEsol_born_charge_along_a_b_c_e": [-2.56, -2.56, -2.54]}}, "framework's_bonds": {"ideal": 72, "lost": 0, "new": 0}, "valence_edge": {"over_the_mean_potential_at_the_oxygen_cores_eV": 121.66, "elements'_shares": {"O": 0.84, "Ba": 0.15}}, "conduction_edge": {"over_the_mean_potential_at_the_oxygen_cores_eV": 124.26, "elements'_shares": {"Sr": 0.65, "Ba": 0.33}}}, "changes": {"from": "rock-salt SrO, stress-free", "1000 over the mean static permittivity": {"r²SCAN+rVV10": -24.8, "PBEsol": -27.5, "LDA": -32.4, "methods_agree_on_the_sign": "yes"}, "the gap, in eV": {"r²SCAN+rVV10": -1.14, "PBEsol": -1.09, "LDA": -1.2, "HSE06": -1.14, "dielectric-dependent hybrid": -1.24, "methods_agree_on_the_sign": "yes"}}, "r²SCAN+rVV10_structure": {"cell_A": [[5.289, 0.0, 0.0], [0.0, 5.289, 0.0], [0.0, 0.0, 15.826]], "fractional_positions": {"Sr": "0.0000 0.0000 0.0029; 0.0000 0.5000 0.1638; 0.5000 0.0000 0.1638; 0.5000 0.5000 0.0029; 0.0000 0.5000 0.5029; 0.5000 0.0000 0.5029; 0.0000 0.0000 0.6638; 0.5000 0.5000 0.6638", "Ba": "0.0000 0.0000 0.3333; 0.5000 0.5000 0.3333; 0.0000 0.5000 0.8333; 0.5000 0.0000 0.8333", "O": "0.5000 0.5000 0.1605; 0.5000 0.0000 0.0062; 0.0000 0.5000 0.0062; 0.0000 0.0000 0.1605; 0.5000 0.5000 0.5062; 0.5000 0.0000 0.3333; 0.0000 0.5000 0.3333; 0.0000 0.0000 0.5062; 0.5000 0.5000 0.8333; 0.5000 0.0000 0.6605; 0.0000 0.5000 0.6605; 0.0000 0.0000 0.8333"}}, "run_times": ["a search with the learned potential PET-MAD, 3 runs (16 to 24 atoms): 40 to 50 s each on 16 vCPUs (AMD EPYC).", "PBEsol relaxation in VASP, 6 runs (16 to 24 atoms): 122 to 399 s each on 16 vCPUs (AMD EPYC, Intel Xeon).", "PBEsol forces on displaced atoms in VASP, 3 runs (16 to 24 atoms): 356 to 1,600 s each on 16 vCPUs (AMD EPYC).", "r²SCAN+rVV10 relaxation in VASP, 3 runs (16 to 24 atoms): 870 to 1,218 s each on 16 vCPUs (AMD EPYC, Intel Xeon).", "PBEsol permittivity and Born charges by perturbation theory in VASP, 4 runs (16 to 24 atoms): 752 to 1,234 s each on 16 vCPUs (AMD EPYC).", "r²SCAN+rVV10 forces on displaced atoms in VASP, 5 runs (16 to 24 atoms): 647 to 1,448 s each on 16 vCPUs (AMD EPYC).", "r²SCAN+rVV10 relaxation under constant forces in VASP (24 atoms): 1,350 s on 16 vCPUs (AMD EPYC).", "r²SCAN+rVV10 levels on a fine mesh in VASP (24 atoms): 656 s on 16 vCPUs (Intel Xeon).", "PBEsol relaxation under constant forces in VASP (24 atoms): 385 s on 16 vCPUs (AMD EPYC).", "PBEsol levels on a fine mesh in VASP, 4 runs (16 to 24 atoms): 141 to 689 s each on 16 vCPUs (AMD EPYC, Intel Xeon).", "LDA relaxation in VASP, 4 runs (16 to 24 atoms): 287 to 1,207 s each on 16 vCPUs (AMD EPYC).", "LDA forces on displaced atoms in VASP, 3 runs (16 to 24 atoms): 158 to 523 s each on 16 vCPUs (AMD EPYC, Intel Xeon).", "LDA permittivity and Born charges by perturbation theory in VASP (24 atoms): 1,026 s on 16 vCPUs (AMD EPYC).", "LDA relaxation under constant forces in VASP (24 atoms): 475 s on 16 vCPUs (Intel Xeon).", "LDA levels on a fine mesh in VASP (24 atoms): 586 s on 16 vCPUs (AMD EPYC).", "HSE06 single point in VASP, 3 runs (16 to 24 atoms): 338 to 793 s each on 32 vCPUs (AMD EPYC, Intel Xeon).", "dielectric-dependent hybrid single point in VASP (24 atoms): 617 s on 32 vCPUs (Intel Xeon)."]}